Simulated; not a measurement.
{"formula": "Y2RhBi", "space_group": "P2_1/m", "property": "plasma frequency and Fermi velocity", "method": {"name": "r²SCAN+rVV10", "program": "The DFT code and BoltzTraP2 26.3.1", "known_error": "In our tests on 28 metals, its plasma frequencies missed the measured ones by 13% in the median and were mostly too high, most of all in the magnets Fe and FeSn, at 1.7 and 2.6 times the measured."}, "notes": ["BoltzTraP2 interpolated the bands from 2134 irreducible k-points. The sums over the Fermi surface are at 300 K, without spin–orbit coupling. The plasma frequency is Drude's, unscreened. All electrons are taken to have one mean free path λ, which isn't calculated. Correlations that make electrons heavier are left out."], "values": {"plasma_frequency_eV": 1.98, "rms_fermi_velocity_1e5_m_per_s": 4.37, "resistivity_times_mean_free_path_1e-16_ohm_m2": 58.5, "lowest_plasma_frequency_eV": 1.15, "highest_plasma_frequency_eV": 2.51, "resistivity_times_mean_free_path_along_best_axis_1e-16_ohm_m2": 39.7, "resistivity_times_mean_free_path_along_worst_axis_1e-16_ohm_m2": 149}, "structure": {"cell": {"a": 6.194, "b": 4.287, "c": 8.158, "beta": 111.65}, "sites": [["Y", "2e", 0.163, 0.25, 0.3978], ["Y", "2e", 0.7551, 0.25, 0.9537], ["Rh", "2e", 0.1197, 0.25, 0.7917], ["Bi", "2e", 0.6074, 0.25, 0.2921]], "relaxed_in": "r²SCAN+rVV10", "starting_structure": "a calculated one from the Alexandria database"}, "ground_state": {"method": "r²SCAN+rVV10", "program": "dft", "energy_above_hull_meV_per_atom": 86, "magnetic_order": "none"}, "notes_on_the_results": {"notes": ["The plasma frequency is 2.51 eV at 3° from [101], 2.02 along b and 1.15 at 14° from [10−1], with a root mean square of 1.98. On their own k-mesh, these sums have 0.20 states per eV and atom at the Fermi level.", "The resistivity times λ is 39.7 × 10⁻¹⁶ Ω m² along [101], 51.5 along b and 149 at 15° from [10−1], with a harmonic mean of 58.5."]}, "run_times": {"this_property": ["r²SCAN+rVV10 single point with band energies, 8 runs (8 atoms, 240 k-points): from 8 s (bands at 109 k-points) to 23 s (bands at 1,067 k-points) on 16 vCPUs, summing to 2.4 min.", "BoltzTraP2, band interpolation and Boltzmann transport, 4 runs (8 atoms, 5 bands): from 3 s (109 irreducible k-points) to 22 s (2,134 irreducible k-points) on 4 vCPUs (AMD EPYC), summing to 34 s.", "Together these used 40 vCPU-minutes."]}}